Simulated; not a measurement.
{"formula": "Fe2Ni", "space_group": "Cmcm", "property": "magnetic ground state among collinear orders", "method": {"name": "r²SCAN", "program": "dft", "known_error": "On metals of V to Ni other than oxides and halides in our tests, it told rightly whether a magnet has a net moment or is an antiferromagnet in 82 of 96, made strong magnets' net moments 14% too large on average, and gave moments to 13 of 22 that have no magnetic order. Its competing phases and elements may have used any of our builds. Put on one zero, their energies agreed within 0.13 meV per atom in nine of ten, but about one magnetic run in fifty ended in another state."}, "notes": ["The moments are spins alone, and a site's is that within a sphere whose radius is about 0.4 of its atom's shortest bond.", "A label such as Fe1 counts that element's sites, in the structure's order.", "Moments that are too large can reverse the polarisation's sign, as they do in iron.", "r²SCAN puts the magnetic metals Cr, Fe and Co too low in energy beside many of their compounds, so one that has been made can seem unstable, most of all where that element is among its competing phases.", "In our tests r²SCAN made most magnetic metals' net moments too large, a few by over half. A weak moment can be several times too large, and even a large one may not be real."], "caution": "Some of these results are doubtful; see the notes after them.", "structure": {"cell": {"a": 2.683, "b": 12.537, "c": 4.132}, "sites": [["Fe", "4c", 0, 0.0774, 0.25], ["Fe", "4c", 0, 0.745, 0.25], ["Ni", "4c", 0, 0.4077, 0.25]], "relaxed_in": "r²SCAN", "starting_structure": "a calculated one from the Alexandria database"}, "values": {"magnetic_order": "ferromagnetic", "kind_of_order_is_decided_in_this_method": true, "net_moment_μB_per_formula_unit": 6.56, "magnetisation_T": 2.2, "site_moments_μB": {"Fe1": 3.06, "Fe2": 2.86, "Ni": 0.93}, "spin_polarisation_at_fermi_level_percent": -63, "list_of_orders": [{"order": "parallel spins", "energy_meV_per_magnetic_atom": 0}, {"order": "spins opposed in none of the Fe2–Fe2 pairs at 2.47 Å, all of the Fe1–Fe1 pairs at 2.83 Å and all of the Fe1–Fe2 pairs at 4.17 Å", "energy_meV_per_magnetic_atom": 31}, {"order": "spins opposed in half of the Fe2–Fe2 pairs at 2.47 Å, half of the Fe1–Fe1 pairs at 2.83 Å and none of the Fe1–Fe2 pairs at 4.17 Å", "energy_meV_per_magnetic_atom": 129}, {"order": "spins opposed in all of the Fe2–Fe2 pairs at 2.47 Å, none of the Fe1–Fe1 pairs at 2.83 Å and all of the Fe1–Fe2 pairs at 4.17 Å", "energy_meV_per_magnetic_atom": 180}]}, "ground_state": {"method": "r²SCAN", "program": "dft", "energy_above_hull_meV_per_atom": 61}, "notes_on_the_results": {"notes": ["By their coarse meshes of k-points, the list's energies can be several meV off.", "The polarisation is averaged over about 0.1 eV, and is negative since it favours the minority spin.", "Another structure of this formula, one from Alexandria in space group Cmcm too, with much the same sites, lies 24 meV per atom below the crystal.", "This is the lowest state found from 20 collinear starts. The list's distances and energies, per Fe or Ni atom, are from rougher runs with fewer k-points, on the structure relaxed from parallel spins. With the two compared states relaxed and with the full k-points, the best other state lies 26 meV per Fe or Ni atom higher. The list leaves out further states, from +130 up."]}}